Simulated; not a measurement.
{"formula": "Cs2CaCdBi2", "space_group": "P-4m2", "property": "relaxed structure and formation energy", "method": {"name": "r²SCAN+rVV10", "program": "dft"}, "notes": ["A learned potential took the relaxation's first steps, and DFT finished it. No distortion of lower symmetry was looked for, except any that an order of spins or orbitals brings, so the crystal may be unstable against one.", "The values with spin–orbit coupling rest on a further run, with no atom moved. All the others leave it out.", "The hull is built from a list of measured and predicted phases of these elements, in the same method. Most of those were relaxed by a learned potential and then loosely by DFT, which in a few left the potential's cell as it was.", "Without spin–orbit coupling, which lowers free atoms of Tl, Pb, Bi and Po, the cohesive energy is too high.", "The formation energy is relative to bcc Cs, fcc Ca, hcp Cd and rhombohedral Bi.", "Our list of phases has no other structure of this formula, so none was compared.", "Its two gaps alone don't show whether spin–orbit coupling has inverted the bands.", "Without spin–orbit coupling, the gap in r²SCAN+rVV10 of a compound of Pb, Bi or Po can be far wider than the real one, as it is in PbTe and Bi₂Te₃.", "With spin–orbit coupling a gap in r²SCAN+rVV10 is usually too narrow, unless the bands are inverted, so it needn't be nearer the real one than the gap without."], "caution": "Some of these results are doubtful; see the notes after them.", "values": {"formation_energy_eV_per_atom": -0.722, "energy_above_hull_meV_per_atom": 0, "cohesive_energy_eV_per_atom": 2.42, "band_gap_eV": 0.6, "gap_is_direct": false, "least_direct_gap_eV": 0.69, "density_g_per_cm3": 5.74, "volume_Å3_per_atom": 40.31, "magnetic_order": "none", "formation_energy_with_spin_orbit_eV_per_atom": -0.712, "band_gap_with_spin_orbit_eV": 0.15, "least_direct_gap_with_spin_orbit_eV": 0.26, "dimensions_of_bonding": 3, "is_polar": false, "nearest_neighbours_Å": {"Ca–Bi": 3.13, "Cd–Bi": 3.13, "Cs–Bi": 3.93}, "neighbours": {"Cs": "5 Bi (4 at 3.93 and 1 at 4.06 Å), 2 Ca at 4.13 Å, 2 Cd at 4.13 Å and 4 Cs at 4.49 Å", "Ca": "4 Bi at 3.13 Å, 4 Cd at 3.65 Å and 4 Cs at 4.13 Å", "Cd": "4 Bi at 3.13 Å, 4 Ca at 3.65 Å and 4 Cs at 4.13 Å", "Bi": "2 Ca at 3.13 Å, 2 Cd at 3.13 Å and 5 Cs (4 at 3.93 and 1 at 4.06 Å)"}, "lowest_mixture_of_other_formulas": [{"formula": "CsCaBi", "space_group": "P4/nmm", "share_of_atoms": 0.5, "formation_energy_eV_per_atom": -0.924, "structure_is_by_analogy": true}, {"formula": "CsCdBi", "space_group": "P4/nmm", "share_of_atoms": 0.5, "formation_energy_eV_per_atom": -0.449, "structure_is_from": "OQMD"}], "energy_above_that_mixture_meV_per_atom": -35}, "structure": {"cell": {"a": 5.168, "c": 9.056}, "sites": [["Cs", "2g", 0, 0.5, 0.3563], ["Ca", "1a", 0, 0, 0], ["Cd", "1b", 0.5, 0.5, 0], ["Bi", "2g", 0, 0.5, 0.8044]], "relaxed_in": "r²SCAN+rVV10", "before_relaxation": {"source": "a calculated one from the Open Quantum Materials Database", "space_group": "P-4m2", "cell": {"a": 5.219, "c": 9.249}, "sites": [["Cs", "2g", 0, 0.5, 0.3482], ["Ca", "1a", 0, 0, 0], ["Cd", "1b", 0.5, 0.5, 0], ["Bi", "2g", 0, 0.5, 0.8053]]}}, "notes_on_the_results": {"notes": ["With a gap as narrow as this crystal's, r²SCAN+rVV10 can put the wrong valley lowest, as it does in Ge.", "The relaxed crystal is itself among the listed phases, one from OQMD.", "No moments survive from a start with parallel spins.", "The band gap is indirect, from Z to Γ. The least direct gap lies at Γ."], "on_the_method": {"known_error": "On compounds with a large volume per atom in our tests, it missed measured formation enthalpies by 0.06 eV per atom and volumes by 1.7% on average. Its competing phases and elements may have used any of our builds. Put on one zero, their energies agreed within 0.13 meV per atom in nine of ten, but about one magnetic run in fifty ended in another state."}}, "run_times": {"relaxation_and_ground_state": ["The learned potential PET-MAD, first guess at the structure, which DFT may not use (6 atoms): 11 s on 4 vCPUs (AMD EPYC).", "r²SCAN+rVV10 single point, 3 runs (6 atoms): from 10 s (75 k-points) to 18 s (256 k-points) on 4 vCPUs (AMD EPYC), summing to 40 s.", "r²SCAN+rVV10 relaxation, 2 runs (6 atoms): 17 s (72 k-points, 6 steps) and 31 s (150 k-points, 4 steps) on 4 vCPUs.", "r²SCAN+rVV10 single point with band energies, 2 runs (6 atoms, 100 k-points): 18 s (bands at 13 k-points) and 41 s (bands at 79 k-points) on 4 vCPUs (Intel Xeon).", "r²SCAN+rVV10+SOC single point with band energies, 2 runs (6 atoms, 75 k-points): 8 s (bands at 9 k-points) and 9 s (with a search for the band edges over many further k-points) on 16 vCPUs (AMD EPYC).", "Together these used 15 vCPU-minutes."]}}